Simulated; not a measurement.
{"formula": "LaAlSi2", "space_group": "P-3m1", "property": "shifts of the vibrations at Γ with pressure", "method": {"name": "harmonic modes at Γ, from force constants by perturbation theory in r²SCAN, in cells with 2% less and more volume, with the shape and atoms relaxed", "program": "The DFT code, with our own scripts for the modes and their slopes", "known_error": "In our only test on a metal, Sb, the slope was nearly twice the measured one, while in 14 insulators without moments, half of 62 measured slopes, all under 10 cm⁻¹ per GPa, were met within 0.4."}, "notes": ["A Grüneisen parameter is −d ln ν/d ln V, and a slope is that times the frequency over the bulk modulus, both at zero pressure and 0 K.", "In our tests, two codes' Grüneisen parameters differed by up to 0.15 for lines above 170 cm⁻¹, and mostly by up to 0.4 for those from 90 to 150, and none under 90 was compared. For a line near 90 cm⁻¹ that pressure softens fast, they were −5.9 and −4.4.", "In our tests on 20 non-magnetic metals in r²SCAN, 1.5 times the k-points along each axis changed the highest line's Grüneisen parameter by 3% or less in 18, and by 10 and 14% in the other two.", "The k-points can move a metal's low modes far: in our tests a denser mesh raised one by half in one metal, and made a large imaginary one real in another."], "caution": "Some of these results are doubtful; see the notes after them.", "values": {"highest_mode_slope_cm-1_per_GPa": 6.4, "highest_mode_gruneisen_parameter": 1.34, "least_gruneisen_parameter_of_modes_from_50_cm-1": 0.3, "modes": [{"frequency_cm-1": 82, "symmetry": "Eg", "allowed_in": "Raman", "gruneisen_parameter": 1.6, "slope_cm-1_per_GPa": 1.6, "kinetic_energy_and_motion": "La 83%"}, {"frequency_cm-1": 117, "symmetry": "Eu", "allowed_in": "infrared", "gruneisen_parameter": 2.1, "slope_cm-1_per_GPa": 3.1, "kinetic_energy_and_motion": "Si 44%, Al 41%"}, {"frequency_cm-1": 124, "symmetry": "A1g", "allowed_in": "Raman", "gruneisen_parameter": 1.8, "slope_cm-1_per_GPa": 2.8, "kinetic_energy_and_motion": "La 97%"}, {"frequency_cm-1": 151, "symmetry": "Eg", "allowed_in": "Raman", "gruneisen_parameter": 1.6, "slope_cm-1_per_GPa": 3.1, "kinetic_energy_and_motion": "Al 45%, Si 39%, La 17%"}, {"frequency_cm-1": 151, "symmetry": "A2u", "allowed_in": "infrared", "gruneisen_parameter": 1.8, "slope_cm-1_per_GPa": 3.4, "kinetic_energy_and_motion": "Al 41%, Si 38%, La 21%"}, {"frequency_cm-1": 169, "symmetry": "Eu", "allowed_in": "infrared", "gruneisen_parameter": 1.8, "slope_cm-1_per_GPa": 3.8, "kinetic_energy_and_motion": "Si 76%, La 22%"}, {"frequency_cm-1": 185, "symmetry": "A1g", "allowed_in": "Raman", "gruneisen_parameter": 0.3, "slope_cm-1_per_GPa": 0.7, "kinetic_energy_and_motion": "Si 100%"}, {"frequency_cm-1": 241, "symmetry": "A1g", "allowed_in": "Raman", "gruneisen_parameter": 1.23, "slope_cm-1_per_GPa": 3.7, "kinetic_energy_and_motion": "Al 78%, Si 22%"}, {"frequency_cm-1": 246, "symmetry": "A2u", "allowed_in": "infrared", "gruneisen_parameter": 1.23, "slope_cm-1_per_GPa": 3.8, "kinetic_energy_and_motion": "Si 83%, La 17%"}, {"frequency_cm-1": 322, "symmetry": "Eg", "allowed_in": "Raman", "gruneisen_parameter": 2.97, "slope_cm-1_per_GPa": 12.0, "kinetic_energy_and_motion": "Si 100%; stretches Si–Si"}, {"frequency_cm-1": 330, "symmetry": "A1g", "allowed_in": "Raman", "gruneisen_parameter": 1.32, "slope_cm-1_per_GPa": 5.5, "kinetic_energy_and_motion": "Si 76%, Al 22%; stretches Al–Si"}, {"frequency_cm-1": 343, "symmetry": "A2u", "allowed_in": "infrared", "gruneisen_parameter": 1.22, "slope_cm-1_per_GPa": 5.3, "kinetic_energy_and_motion": "Si 53%, Al 47%; stretches Al–Si"}, {"frequency_cm-1": 372, "symmetry": "Eu", "allowed_in": "infrared", "gruneisen_parameter": 1.27, "slope_cm-1_per_GPa": 5.9, "kinetic_energy_and_motion": "Si 54%, Al 45%; stretches Al–Si"}, {"frequency_cm-1": 379, "symmetry": "Eg", "allowed_in": "Raman", "gruneisen_parameter": 1.34, "slope_cm-1_per_GPa": 6.4, "kinetic_energy_and_motion": "Si 52%, Al 47%; stretches Al–Si"}], "bulk_modulus_GPa": 80, "percent_change_of_axes_for_1_percent_of_volume": {"a": 0.32, "c": 0.36}}, "structure": {"cell": {"a": 4.173, "c": 11.535}, "sites": [["La", "2c", 0, 0, 0.1833], ["Al", "2d", "1/3", "2/3", 0.4196], ["Si", "2d", "1/3", "2/3", 0.0052], ["Si", "2d", "1/3", "2/3", 0.641]], "relaxed_in": "r²SCAN", "starting_structure": "a measured one from the Crystallography Open Database"}, "ground_state": {"method": "r²SCAN", "program": "dft", "energy_above_hull_meV_per_atom": 0, "magnetic_order": "none"}, "notes_on_the_results": {"notes": ["If it's really a metal, free electrons largely hide the infrared lines.", "A separate calculation of its harmonic spectrum, by frozen waves, found no imaginary mode at its own wavevectors."]}, "run_times": {"this_property": ["r²SCAN relaxation in a fixed cell, 5 runs (8 atoms, 576 k-points): from 8 s (1 step) to 16 s (4 steps) on 16 vCPUs (AMD EPYC), summing to 59 s.", "r²SCAN DFPT Γ-point phonons with their ground state, 3 runs (8 atoms, 576 k-points): 1.8 to 2.0 min each on 16 vCPUs (AMD EPYC), summing to 5.7 min.", "Together these used 1.8 vCPU-hours."]}}